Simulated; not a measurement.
{"formula": "SrAgBiF6", "space_group": "P4_2nm", "property": "dielectric response", "method": {"name": "r²SCAN perturbation theory, at 0 K", "program": "dft", "known_error": "In our tests of r²SCAN on salts of Pb or Bi, without spin–orbit coupling, no electronic permittivity under 10 was compared with a measurement."}, "notes": ["r²SCAN can greatly overstate the polar distortion of a salt of Pb or Bi, and the frequencies and the static permittivity may then be well off.", "The indices and the reflectance, at normal incidence, hold well below the gap and above the vibrations, and the polarisability is by Clausius and Mossotti's relation. A single permittivity is a mean over directions, and the single index and the reflectance follow from the mean electronic permittivity. The principal indices are listed lowest first, and the birefringence is their spread.", "Tensors have x along a and y in the plane of a and b, and a Born tensor is that of the atom at its site's listed position, with a row for each direction of the field. An element's sites are numbered in the structure's order.", "The listed frequencies are harmonic, at Γ and transverse, with each degenerate set given once, and a negative one is imaginary. Stability away from Γ wasn't calculated.", "The remaining notes are on the crystal's structure and ground state.", "r²SCAN puts Cu's and Ag's filled d levels too high, so such a compound's gap is typically 1 to 2 eV too narrow, and can close.", "With spin–orbit coupling a gap in r²SCAN is usually too narrow, so it needn't be nearer the real one than the gap without."], "values": {"static_permittivity": null, "electronic_permittivity": 2.49, "ionic_permittivity": null, "refractive_index": 1.58, "principal_refractive_indices": [1.56, 1.56, 1.613], "birefringence": 0.053, "reflectance_below_the_gap": 0.05, "electronic_polarisability_Å3_per_formula_unit": 13.2, "static_permittivity_tensor": null, "electronic_permittivity_tensor": [[2.43, 0, 0], [0, 2.43, 0], [0, 0, 2.6]], "born_charges_e": [{"site": "Ag", "mean": 1.36, "tensor": [[1.3, -0.23, 0], [-0.23, 1.3, 0], [0, 0, 1.48]]}, {"site": "Sr", "mean": 2.55, "tensor": [[2.43, -0.18, 0], [-0.18, 2.43, 0], [0, 0, 2.77]]}, {"site": "Bi", "mean": 3.95, "tensor": [[3.71, -0.42, 0], [-0.42, 3.71, 0], [0, 0, 4.45]]}, {"site": "F1", "mean": -1.3, "tensor": [[-1.09, -0.52, 0.39], [-0.52, -1.09, 0.39], [0.32, 0.32, -1.72]]}, {"site": "F2", "mean": -1.31, "tensor": [[-1.13, -0.53, -0.44], [-0.53, -1.13, -0.44], [-0.42, -0.42, -1.67]]}, {"site": "F3", "mean": -1.32, "tensor": [[-1.5, -0.9, 0.09], [-0.9, -1.5, 0.09], [0.06, 0.06, -0.96]]}], "infrared_active_frequencies_cm-1": [-49, 32, 38, 63, 89, 97, 100, 115, 132, 140, 187, 192, 201, 219, 231, 261, 268, 283, 316, 350, 366, 450], "permittivity_that_each_adds": null, "other_optical_frequencies_cm-1": [-24, 37, 60, 83, 101, 111, 131, 155, 166, 194, 237, 325, 366, 380, 464], "highest_polar_longitudinal_frequency_cm-1": 458}, "structure": {"cell": {"a": 5.406, "c": 11.425}, "sites": [["Ag", "2a", 0, 0, 0], ["Sr", "2a", 0, 0, 0.3338], ["Bi", "2a", 0, 0, 0.664], ["F", "4c", 0.1889, 0.1889, 0.5061], ["F", "4c", 0.1871, 0.1871, 0.8155], ["F", "4c", 0.2047, 0.2047, 0.1731]], "relaxed_in": "r²SCAN", "starting_structure": "a calculated one from the Alexandria database"}, "ground_state": {"method": "r²SCAN", "program": "dft", "energy_above_hull_meV_per_atom": 107, "magnetic_order": "none"}, "notes_on_the_results": {"notes": ["The static permittivity is too unsure to count as a result. A vibration at Γ is imaginary, at 49i cm⁻¹, so in r²SCAN the crystal would distort, unless zero-point motion or heat holds it. The ions' response holds only at a minimum. Moving the atoms along the vibration at 49i cm⁻¹ would lower the space group to Cm or Pc, or further, depending on how its components are combined. From the electrons and the real vibrations alone, the static permittivity would be 10.5 in the plane of a and b and 10.0 along c, with a mean of 10.3.", "The lowest optical vibration's kinetic energy is 60% F and 32% Bi, and the highest one's 96% F.", "By site, the lowest vibration's kinetic energy is 32% Bi, 29% F3, 20% F2 and 11% F1."]}, "run_times": {"this_property": ["r²SCAN DFPT Γ-point phonons, permittivity and Born charges with their ground state (18 atoms, 32 k-points, further k-points of its own for the field's response): 46 s on 16 vCPUs (Intel Xeon)."]}}